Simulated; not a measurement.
{"material": "amorphous Si₇₂Ca₂₈ oxynitride with 32% N", "nominal_atomic_percent": {"Ca": 11.28, "N": 19.11, "O": 40.61, "Si": 29.0}, "how_its_cells_were_made": "The learned potential PET-MAD-S 1.6 cooled 6 melts of about 101 atoms (starting temperature 3600 to 4200 K) at 80 to 93 K/ps, with its pressure corrected to DFT's, to 45% of their starting temperature, and then to 300 K in a few ps. VASP, in r²SCAN+rVV10 without spin, then relaxed each glass's atoms and volume at 0 K. Springs kept the hot anions from pairing. So fast a quench leaves more disorder than a real glass has, and the composition may really crystallise or unmix.", "cell": "Number 5 of 6. One cell's values scatter about the glass's.", "atoms_in_the_cell": {"Ca": 11, "N": 18, "O": 40, "Si": 28}, "structure": {"method": "A learned potential's quench, last relaxed in r²SCAN+rVV10 by our DFT code.", "cubic_cell_side_angstrom": 10.779, "positions_angstrom": {"Ca": [[9.02, 8.77, 5.77], [10.48, 9.3, 9.7], [2.12, 4.54, 5.14], [4.31, 9.78, 5.41], [4.2, 4.53, 8.66], [6.21, 0.1, 9.56], [6.01, 7.78, 8.22], [1.0, 4.37, 2.17], [6.81, 1.62, 3.76], [9.92, 1.77, 7.51], [4.77, 4.21, 2.56]], "N": [[4.49, 3.49, 4.85], [8.4, 6.11, 2.89], [9.37, 1.18, 1.1], [8.54, 6.4, 5.4], [10.72, 7.66, 3.92], [8.51, 0.34, 5.63], [3.76, 0.04, 8.22], [7.36, 3.33, 2.26], [1.44, 8.66, 1.95], [4.05, 5.68, 6.58], [2.25, 6.27, 3.2], [10.53, 4.88, 4.61], [5.73, 1.02, 5.67], [5.87, 5.71, 4.35], [0.96, 2.61, 0.55], [3.03, 1.13, 5.17], [8.73, 3.51, 6.49], [3.74, 10.06, 1.13]], "O": [[8.12, 9.97, 10.45], [3.26, 2.38, 9.68], [3.72, 7.38, 1.01], [1.81, 8.95, 9.22], [6.78, 9.81, 7.27], [7.74, 10.29, 2.5], [5.2, 8.82, 9.93], [9.26, 1.94, 3.59], [3.25, 4.05, 0.91], [3.61, 8.35, 7.25], [1.69, 1.77, 7.48], [0.27, 1.19, 5.46], [7.5, 3.84, 9.03], [10.24, 5.54, 7.28], [1.72, 6.81, 5.93], [7.05, 8.24, 4.07], [5.98, 8.42, 1.6], [10.69, 6.57, 9.53], [6.14, 4.2, 6.88], [9.63, 3.97, 1.65], [9.7, 9.13, 1.48], [4.1, 2.56, 7.33], [2.45, 6.48, 8.54], [10.39, 0.89, 9.4], [10.29, 10.18, 3.77], [9.71, 8.22, 7.77], [5.96, 0.84, 0.93], [5.76, 5.85, 9.43], [2.66, 8.74, 4.46], [1.76, 4.41, 9.53], [1.63, 10.04, 6.78], [8.15, 6.41, 8.75], [1.92, 0.41, 2.77], [5.39, 10.3, 3.26], [7.71, 5.4, 0.4], [1.97, 3.0, 3.54], [7.28, 1.67, 7.75], [4.15, 1.67, 2.68], [1.54, 6.27, 0.55], [0.99, 10.72, 0.43]], "Si": [[2.7, 1.61, 3.52], [8.9, 2.51, 2.06], [0.07, 1.3, 0.11], [2.67, 9.56, 8.06], [5.19, 4.85, 5.61], [7.4, 3.35, 7.46], [4.45, 2.09, 5.77], [1.75, 7.45, 4.36], [8.17, 4.78, 1.83], [9.73, 6.24, 4.04], [6.57, 9.21, 2.84], [8.64, 10.39, 1.1], [9.45, 4.91, 5.96], [9.69, 6.7, 8.24], [4.65, 8.64, 0.62], [3.17, 1.57, 8.28], [2.29, 3.28, 10.67], [7.28, 6.51, 4.19], [2.08, 10.17, 1.5], [7.06, 0.47, 6.54], [4.79, 0.39, 1.87], [2.96, 6.84, 7.01], [9.73, 0.72, 4.56], [2.29, 7.14, 1.75], [1.42, 6.0, 9.72], [10.7, 8.92, 2.75], [1.69, 0.75, 6.16], [7.26, 5.34, 9.64]]}}, "density": {"method": "The volume that VASP's r²SCAN+rVV10 gave after the learned potential's quench.", "known_error": "It was 4% from the measured density (root mean square) in 45 oxide glasses and dense films.", "g_per_cm3": 2.81}, "thermal_conductivity": {"method": "Calculated by the harmonic theory of Allen and Feldman, in r²SCAN+rVV10 without spin, by our plane-wave PAW DFT code. That relaxed the cell's atoms again at its volume, to 0.003 eV/Å, and found its force constants by perturbation theory, at 500 eV and Γ. They were interpolated to 4×4×4 wavevectors, with the long-ranged forces of the Born charges. A mode's diffusivity sums its couplings to the others by the heat flux, and we gave that sum's delta function a Gaussian's standard deviation of 1.5 meV, which is four spacings of the lower half of the modes. The modes have Bose–Einstein statistics, and the structure is frozen at every temperature. Anharmonicity, the long free paths of sound waves, any electrons' heat and a film's interfaces are left out.", "known_error": "It usually reads low, and it failed its check on films. For about 55 bulk oxide glasses at room temperature, it gave a median 0.8 of the measured value, and 0.65 to 1.1 for eight in ten. About a quarter of those were measured as diffusivities, which we multiplied by our own heat capacities. For 19 oxide and nitride films the median was 0.8 too, but that range was 0.5 to 1.6, and it predicted the changes between one laboratory's films no better than assuming none. In–Zn and In–Ga–Zn oxides read 0.45 to 0.75, and no oxide of Hf or Zr could be checked. Other temperatures are nearly unchecked, and the cold values can be much lower still, as Si₃N₄'s was at 100 K.", "at_300_k_w_per_m_k": 0.952, "along_x_y_and_z_at_300_k_w_per_m_k": [0.895, 1.04, 0.924], "by_temperature_w_per_m_k": {"100 K": 0.448, "150 K": 0.643, "200 K": 0.78, "250 K": 0.879, "300 K": 0.952, "400 K": 1.05, "500 K": 1.11, "600 K": 1.15}}, "dielectric_response": {"method": "Perturbation theory in r²SCAN+rVV10 by our DFT code, on a shifted 2×2×2 mesh, with the ions' part from the harmonic modes at Γ. One soft mode can dominate that part in a cell.", "known_error": "These weren't themselves checked against measurements. In 356 oxide cells both constants were a median 2% above those of a method in VASP, whose static constant erred by about 25% against measured oxides. That one was 1.6 to 1.8 times too high for five of nine films with much La or Zr, and only 0.4 to 0.6 of the four highest measured constants, those of Nb₂O₅, SrTa₂O₆, LaLuO₃ and a bismuth borate.", "electronic_dielectric_constant": 3.0, "static_dielectric_constant": 9.16, "mean_born_charges_e": {"Ca": 2.41, "N": -2.2, "O": -1.87, "Si": 3.14}}, "run_times": ["r²SCAN+rVV10 relaxation, perturbation theory with a field and Allen–Feldman sums in our DFT code (97 atoms): 440 s on 16 vCPUs (AMD EPYC)."]}